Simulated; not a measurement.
{"film": "amorphous In–Ga oxide (In:Ga = 1:1)", "defect": "one added F", "series": "Added F atoms in amorphous In–Ga oxide (In:Ga = 1:1), from site to site", "method": "Plane-wave PAW DFT in our DFT code, at the one k-point (¼, ¼, ¼) and at the film's own fixed lattice. r²SCAN found the structures, with the middle of a smooth cutoff at 330 eV in the searches and then at 540 eV. HSE06, DD-PBE0 and HISS are single points at those structures, at 510 eV. DD-PBE0 has 1/ε∞ = 0.275 of exact exchange, by the film's calculated ε∞, and HISS is a double range-separated hybrid. An even number of electrons was relaxed without spin, and then tested for a lower magnetic state in r²SCAN, but not in the hybrids. \"HSE06, relaxed\" is no single point, but has each structure converged again in HSE06. At each charge DFT relaxed starting structures about the site. Where a first round of those gave a form of the wanted sort, with an even number of electrons, a learned potential proposed more. The lowest form of that sort was taken, which needn't be the lowest in the cell. Where hops were searched, it then settled, step by step, into any lower minimum that it reaches with its charge kept, either over less than 0.2 eV or, if that minimum is no hop away, by a way no higher than its lowest hop. The film wasn't annealed about it. Only the ion F⁻ was searched, between the film's atoms or in the place of an O that it pushes out. The first starts lay within about 3.5 Å of the chosen O, and were followed wherever they relaxed to. A formation energy has the Fermi level at the same method's conduction edge, counts F from ½F₂ at rest, and has Kumagai and Oba's correction for a charge's images. The edges are from a 2×2×2 mesh through Γ. Electrons that spread over more than a quarter of the atoms are the band's, and give no value. Atoms' charges and spins, lengths and harmonic wavenumbers are r²SCAN's, the last with all but the defect's own atoms held. A free energy adds the ideal gases, those atoms' modes and an O₂'s spin states, less the chosen O's three modes for each O of the film that those atoms include or replace, and no other change in the film's vibrations or edges. To see whether the glass itself had relaxed, each of r²SCAN's forms was undone and relaxed, which can miss a gain. A form one hop away wasn't, and may include one. It's the end of a hop that was recorded, and others may end lower. In, Ga and Zn count as bonded to O, F or N within 2.65, 2.35 and 2.5 Å, and to Cl within 0.35 more. Two anions are bonded within 2.1 Å, or 2.3 with Cl. A metal's count of O leaves out an added O₂. Its bond to O is broken or made if it passes that length by 0.15 Å on both sides. Coordinates are in Å from the middle of the defect's anions, or from the O that has most of a lone hole, as are a form's distances to the chosen site and to other forms. The film's change leaves out any atom that is added or taken out, with its bonds.", "film's_making": "The film is modelled by 8 cubic, periodic and stoichiometric cells of 180 atoms, with no surface and no hydrogen of their own. A learned potential cooled each from a melt, at 10 K/ps from 1,900 to 700 K, at no pressure. r²SCAN relaxed the cells to zero pressure, though a cube keeps a shear stress of about 1 GPa, and aged them: it put a vacancy (neutral, and +2) or a proton at each O, or a hydride beside each metal atom, relaxed, undid that and relaxed again, and kept any form that was over 0.04 eV lower with no O–O or metal–metal bond. A wider search can still find lower ones. A sputtered or ALD film isn't made so, and its structure may differ.", "known_errors": "At 30 sites of ten such defects in three compositions, r²SCAN's search was repeated with up to twice the starts and other random shakes. Of their 55 forms, 51 kept their energy within 0.05 eV. The other four differed by 0.3 to 0.5 eV (20 to 35% of r²SCAN's mean gap), two each way, so a search can miss a lower form. In cells four times as large, relaxed again in r²SCAN at the lower cutoff and with no new search, 55 formation energies moved by 0.13 eV, and 39 levels by 0.12 (root mean squares; both about 9% of that gap). Those of charged added O, of two holes and of two trapped electrons moved by up to 0.5. At the same structures, 16 r²SCAN levels differed in VASP by 0.04 eV, and 47 formation energies by 0.08 (root mean squares; 3 and 6% of that gap).", "lab_check": "No energy or level of this defect in an amorphous film was compared with a measurement, so those and their trends with composition are unchecked. In crystals, the enthalpies of making ZnF₂ and GaF₃ from their metals' oxides and F₂, with O₂ given off, were compared with measured ones, at 298 K and with r²SCAN's harmonic modes. HSE06's were 2.5% off (0.05 eV for each F; a root mean square), within our bar of 0.2 eV, r²SCAN's and DD-PBE0's 3%, and HISS's 6%. HSE06's gap of amorphous InGaZnO₄ is 21% under measured ones, and DD-PBE0's and HISS's are 8 to 9% over.", "cell": {"atoms": "In36 Ga36 O108", "side_Å": 13.26, "film's_density_g/cm³": 6.02}, "site": "cell 7, site 87, an O that was chosen at random, apart from its cell's others", "cell's_gap_eV": {"r²SCAN": 1.74, "HSE06": 2.77, "DD-PBE0": 3.71, "HISS": 3.72, "HSE06, relaxed": 2.83}, "calculated_static_permittivity_in_the_correction": 12.9, "charges": [{"charge": "−1", "starting_structures": "54", "it_is": "a fluoride ion", "its_anions": [{"atom": "F", "its_metals_(and_how_many_O_each_has)": "In at 2.26 Å (5 O), In at 2.30 Å (5 O)", "Bader_charge_e": -0.82}], "from_the_chosen_site_Å": 4.96, "film's_change": {"furthest_move": "O by 0.59 Å", "move_over_0.5_Å": "1 O", "bonds_made": "2 Ga–O"}, "atoms_within_3.5_Å_xyz": "F 0.00 0.00 0.00; In 1.46 1.44 -0.97; In -1.78 0.29 1.43; O 2.57 0.12 0.48; Ga 2.00 -1.61 -0.49; O -1.68 2.15 0.44; O -0.06 1.34 -2.44; O -1.85 -1.86 0.99; O 1.38 -2.12 1.31; O -0.26 0.40 2.88; O 0.57 -2.66 -1.07; O 2.01 -0.50 -2.06; Ga -0.38 -2.89 0.45; In 1.66 -0.46 2.47; Ga 0.38 -0.33 -3.11; O 1.24 3.04 0.30", "its_own_atoms'_wavenumbers_cm⁻¹": [304, 240, 197], "formation_energy_eV": {"r²SCAN": -3.03, "HSE06": -2.85, "DD-PBE0": -3.27, "HISS": -3.35, "HSE06, relaxed": -2.92}, "of_which_the_images'_correction_in_r²SCAN_eV": 0.09, "to_add_for_a_free_energy_eV": {"against": "1 bar of F₂", "100 °C": 0.31, "250 °C": 0.43}}], "note_on_the_runs": "A run of rough relaxations has up to four, with the time of all and the steps of the longest.", "run_times": ["rough r²SCAN relaxations of a search, in our DFT code, 16 runs (180 to 181 atoms): 85 to 2,126 s each on 4 vCPUs (AMD EPYC, Intel Xeon).", "relaxations with a learned potential, and not DFT (181 atoms): 6 s on one shared H100.", "r²SCAN relaxation and single point, in our DFT code (181 atoms): 374 s on 8 vCPUs (Intel Xeon).", "single points in HSE06, DD-PBE0, HISS, with the search for lower states, in our DFT code (181 atoms): 52 s on one H100.", "HSE06 relaxation and single point, in our DFT code (181 atoms): 38 s on one H100.", "r²SCAN force constants by finite differences, in our DFT code, 2 runs (180 to 181 atoms): 307 to 349 s each on 8 vCPUs (AMD EPYC, Intel Xeon).", "the molecule F₂ in each method, with its modes, in our DFT code (2 atoms): 213 s on 8 vCPUs (Intel Xeon).", "rough r²SCAN relaxations of a search, in our DFT code (180 atoms): 55 s on 8 vCPUs (AMD EPYC).", "r²SCAN relaxation and single point, in our DFT code (180 atoms): 15 s on one H200.", "single points in HSE06, DD-PBE0, HISS, with the search for lower states, in our DFT code (180 atoms): 53 s on one H200.", "HSE06 relaxation and single point, in our DFT code (180 atoms): 26 s on one H200.", "single points in r²SCAN, HSE06, DD-PBE0, HISS, with the search for lower states, in our DFT code (180 atoms): 165 s on one H100.", "single points in HSE06, with the search for lower states, in our DFT code (180 atoms): 39 s on one H200."]}